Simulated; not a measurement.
{"material": "amorphous W₅₀Nb₃₂Ni₁₈", "nominal_atomic_percent": {"Nb": 32.0, "Ni": 18.0, "W": 50.0}, "how_its_cells_were_made": "The learned potential PET-MAD-S 1.6 cooled 6 melts of about 100 atoms (starting temperature 2500 to 2900 K) at 20 to 23 K/ps, with its pressure corrected to DFT's, to 45% of their starting temperature, and then to 300 K in a few ps. VASP, in r²SCAN at one k-point, without spin, then relaxed each glass's atoms and volume at 0 K. So fast a quench leaves more disorder than a real glass has, and the composition may really crystallise or unmix.", "cell": "Number 3 of 6. One cell's values scatter about the glass's.", "atoms_in_the_cell": {"Nb": 32, "Ni": 18, "W": 50}, "structure": {"method": "A learned potential's quench, relaxed in r²SCAN by VASP.", "cubic_cell_side_angstrom": 11.701, "positions_angstrom": {"Nb": [[1.53, 11.58, 3.9], [9.35, 4.47, 3.26], [3.34, 8.57, 3.48], [7.63, 5.72, 8.85], [7.57, 11.04, 2.02], [7.84, 1.56, 6.04], [10.33, 1.48, 10.11], [0.32, 6.14, 11.05], [10.67, 10.76, 0.16], [5.4, 1.51, 10.14], [5.13, 0.74, 7.02], [5.3, 7.86, 8.63], [10.72, 6.88, 3.56], [6.58, 10.15, 6.66], [6.05, 7.49, 11.15], [1.48, 7.16, 1.77], [6.96, 7.34, 6.43], [1.98, 0.22, 6.67], [9.75, 4.37, 11.17], [4.48, 5.46, 7.35], [0.82, 10.87, 9.14], [10.58, 0.26, 5.15], [7.36, 4.61, 6.1], [9.58, 5.76, 6.13], [2.19, 7.56, 8.39], [2.23, 11.56, 11.36], [0.31, 4.71, 4.68], [0.74, 2.9, 0.1], [4.98, 6.01, 4.36], [3.52, 1.54, 1.34], [6.16, 5.48, 1.7], [8.9, 6.57, 1.17]], "Ni": [[11.21, 3.7, 7.17], [11.51, 3.86, 9.54], [10.91, 8.28, 1.11], [8.97, 10.86, 6.94], [4.06, 6.63, 1.7], [9.83, 2.99, 5.42], [5.65, 10.86, 9.04], [3.87, 10.03, 7.55], [7.92, 3.66, 1.28], [2.95, 4.14, 5.22], [2.6, 5.38, 3.14], [11.61, 8.39, 8.92], [3.2, 2.54, 10.63], [7.25, 5.21, 11.26], [3.42, 1.63, 4.83], [8.17, 11.03, 4.55], [0.69, 0.88, 1.54], [5.26, 3.43, 0.37]], "W": [[3.63, 9.45, 9.98], [10.74, 5.92, 8.63], [4.4, 3.43, 3.02], [3.61, 8.94, 0.81], [0.01, 4.81, 1.84], [4.43, 8.11, 6.07], [7.91, 0.12, 11.05], [7.84, 0.76, 8.56], [6.19, 8.37, 1.87], [7.75, 6.7, 3.84], [7.51, 9.29, 9.27], [11.35, 10.01, 6.87], [1.89, 2.96, 3.03], [6.88, 3.6, 3.62], [4.6, 10.9, 2.36], [11.64, 7.37, 6.35], [9.85, 10.46, 9.34], [9.33, 8.19, 7.76], [3.36, 2.84, 7.52], [9.6, 1.68, 0.95], [1.08, 8.82, 11.09], [7.64, 2.85, 10.59], [4.12, 10.77, 5.04], [5.59, 10.57, 11.64], [1.49, 5.02, 7.29], [3.32, 0.33, 9.06], [6.3, 3.12, 8.12], [2.02, 9.27, 6.01], [0.24, 9.15, 3.96], [9.59, 7.51, 10.34], [1.32, 10.07, 1.72], [6.33, 9.19, 4.21], [6.45, 1.56, 1.4], [2.35, 4.69, 9.69], [5.22, 3.17, 5.61], [9.26, 8.8, 5.26], [8.63, 1.61, 3.35], [8.29, 9.18, 0.09], [5.02, 4.68, 9.95], [1.3, 2.14, 8.87], [5.94, 0.8, 4.06], [9.01, 8.93, 2.71], [11.19, 2.29, 3.24], [0.98, 2.39, 5.69], [2.25, 6.66, 5.29], [3.19, 6.82, 10.88], [9.09, 3.39, 8.27], [10.73, 1.09, 7.56], [10.46, 11.25, 2.7], [2.82, 4.53, 0.69]]}}, "density": {"method": "The volume that VASP's r²SCAN gave after the learned potential's quench.", "known_error": "Against 31 measured amorphous metals it was 3% high on average, and its root-mean-square error in a change was 9%.", "g_per_cm3": 13.7}, "resistivity": {"method": "Calculated by the Kubo–Greenwood formula, in r²SCAN without spin, by our plane-wave PAW DFT code, at 500 eV on a shifted 3×3×3 mesh. The formula's delta function is broadened to a half-width of 0.1 eV at 1/e of its height. The conductivity is averaged over the axes. The structure is VASP's relaxed one, with no thermal motion, so the temperature enters only by the Fermi function. Spin–orbit coupling, localisation beyond the cell, and a real sample's impurities, voids and surfaces are left out.", "known_error": "It narrowly missed our bar on 93 measured amorphous metals with under 40% of Mn, Fe and Co. It was about 10% low on average, and the root-mean-square error of the logarithm was 26% (32% among films), against 53% for one constant. By a split made afterwards, the 71 that are based on transition metals give 21% against 28%, with 83% of clearly different pairs in the right order, where our bar is 85%. All ten that measure over 300 µΩ cm came out at 0.4 to 0.7 of that. Only one of the 93 held nitrogen, and none was a boride or phosphide of an early transition metal.", "cautions": ["Some of these results are doubtful; see the notes after them."], "at_300_k_microohm_cm": 129.0, "at_other_broadenings_microohm_cm": {"0.05 eV": 137.0, "0.2 eV": 125.0, "0.4 eV": 122.0}, "notes_on_the_results": {"cautions": ["In this cell, the program found no broadening at which the conductivity is level at 300 K.", "Among the checked alloys that were calculated at 100 to 200 µΩ cm, one constant did as well as this method (22%), so a small difference from another such alloy may not be real."]}}, "density_of_states": {"method": "Our sums over the same levels, in r²SCAN without spin, by our plane-wave PAW DFT code, each broadened by exp(−x²/s²) with s = 0.15 eV, and counting both spins.", "known_error": "It wasn't checked against measurements. A measured Sommerfeld coefficient is larger than the bare one, by the electrons' coupling to vibrations and spins.", "at_the_fermi_level_per_ev_and_atom": 0.83}, "run_times": ["r²SCAN ground state and Kubo–Greenwood sums in our DFT code (100 atoms): 336 s on 16 vCPUs (AMD EPYC)."]}